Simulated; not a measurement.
{"formula": "FeSi", "space_group": "P2_13", "property": "surface energy and work function", "of": {"face": "(1 1 1)", "terminations": ["half a plane of Fe, with Si at 0.30 Å beneath it as cut", "half a plane of Fe, with 3 Si at 0.67 Å beneath it as cut"]}, "method": {"name": "r²SCAN on a slab", "program": "dft", "known_error": "In our r²SCAN tests on four faces of Fe and Ni, work functions were 0.25 to 1.0 eV too low, and Fe's mean surface energy matched measurement; other magnets' are untested."}, "notes": ["The slab was started in the crystal's magnetic order, and no other was tried at the face.", "The surface stress is rough: in our test on one face of a metal, it went from 0.8 to 1.9 N/m with the mesh and the thickness.", "The moments are sizes, for each element's outermost atoms, however deep those lie. Each is within a sphere whose radius is about 0.4 of its atom's shortest bond, so a change in that bond at the face changes the value by that alone.", "The cut leaves half of one plane on each side, and a face that ends in a whole plane can have very different values.", "The cut breaks 36.7 Fe–Si (2.28 to 2.49 Å), 17.6 Fe–Fe (2.64 to 2.80 Å) and 2.9 Si–Si (2.66 Å) bonds per nm², for the two new faces together.", "The slab's two sides differ, so its energy and stress are their means, and any pair of numbers is in the order of the terminations.", "The slab is bare and stoichiometric. A learned potential (PET-OMat) chose its cut and starting positions, from which r²SCAN relaxed it, with its middle held. A reconstruction may have been missed, and no other thickness was tried.", "The remaining notes are on the crystal's structure and ground state.", "r²SCAN can give a metal moments that are too large, or that the real one lacks, and can choose the wrong order."], "caution": "The crystal's structure or ground state is in some doubt; see the notes after the results.", "values": {"mean_surface_energy_J_per_m2": 2.28, "work_function_eV": [4.5, 4.52], "mean_tensile_surface_stress_averaged_over_directions_N_per_m": 1.4, "outer_atoms_move_out_from_slab_middle_A": [{"Fe": -0.13}, {"Fe": -0.13}], "moment_within_spheres_of_topmost_atoms_μB": [{"Fe": 2.79}, {"Fe": 2.25}], "their_moment_within_spheres_in_the_crystal_μB": [{"Fe": 1.5}, {"Fe": 1.5}]}, "structure": {"cell": {"a": 4.445}, "sites": [["Fe", "4a", 0.1109, 0.1109, 0.1109], ["Si", "4a", 0.4052, 0.4052, 0.4052]], "relaxed_in": "r²SCAN", "starting_structure": "a calculated one from the Materials Project", "slab": {"atoms": 64, "thickness_A": 10.3, "surface_cell": {"a": 6.25, "b": 10.9, "gamma": 90.9}}}, "ground_state": {"method": "r²SCAN", "program": "dft", "energy_above_hull_meV_per_atom": 0, "magnetic_order": "antiferromagnetic", "kind_of_order_is_decided_in_this_method": false}, "notes_on_the_results": {"notes": ["Another cut of this face gives 2.25 J/m², as the mean of its two sides.", "The remaining notes are on the crystal's structure and ground state.", "The magnetic order is undecided, since the lowest states are too close to rank with confidence.", "In its magnetic order, a distortion strains the crystal by up to 1.5% and shifts atoms by up to 0.05 Å, which is averaged out in the structure that is given."]}, "run_times": {"this_property": ["The learned potential PET-OMat, first guess at the structure, which DFT may not use (16 atoms): 8 s on 4 vCPUs (AMD EPYC).", "The learned potential PET-OMat, screening and relaxations of candidate slabs, 3 runs (at most 96 atoms): from 37 s (1 face) to 1.7 min (7 faces) on 16 vCPUs, summing to 3.2 min.", "r²SCAN relaxation in a fixed cell, 4 runs (spin-polarised, cell with vacuum): from 30 min (32 atoms, 81 k-points, 5 steps) to 82 min (64 atoms, 30 k-points, 10 steps) on 16 vCPUs, summing to 4.1 h.", "r²SCAN single point, 6 runs (spin-polarised): from 1.8 min (16 atoms, 1,352 k-points) to 64 min (64 atoms, 45 k-points, cell with vacuum) on 16 vCPUs, summing to 2.4 h.", "r²SCAN single point (64 atoms, 63 k-points, spin-polarised, cell with vacuum): 20 min on 32 vCPUs (AMD EPYC).", "r²SCAN relaxation in a fixed cell, with its SCF unconverged, 2 runs (64 atoms, 30 k-points, spin-polarised, cell with vacuum): 1.8 h (4 steps) and 5.4 h (5 steps) on 16 vCPUs (AMD EPYC).", "r²SCAN relaxation in a fixed cell, out of memory (64 atoms, 30 k-points, spin-polarised, cell with vacuum): 5 s on 32 vCPUs (AMD EPYC).", "Together these used 230 vCPU-hours.", "These runs were for 5 cuts of its faces together."]}}